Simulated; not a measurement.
{"formula": "BaV2O6", "space_group": "C2/m", "property": "band gap under pressure", "method": {"name": "r²SCAN, from cells of slightly less and more volume with the shape and atoms relaxed, at 0 K", "program": "dft", "known_error": "In our tests of r²SCAN on nine mostly stiff crystals without moments, the gap's dE/d ln V was on average 1.0 eV from the measured one and its dE/dP 7 meV per GPa, though a soft crystal's error per GPa can be many times that."}, "notes": ["The remaining notes are on the crystal's structure and ground state.", "In our tests on thirteen oxides of pentavalent V, the gap in r²SCAN was from 13% narrower than the measured one to 30% wider, and more often wider."], "caution": "Some of these results are doubtful; see the notes after them.", "values": {"gap_slope_with_pressure_meV_per_GPa": null, "gap_slope_with_log_volume_eV": null, "least_direct_gap_slope_with_log_volume_eV": -0.27, "hydrostatic_bulk_modulus_GPa": 7.6}, "measured": ["Measured on BaV2O6 (C222): bulk modulus 50 GPa (powder X-ray diffraction in a diamond anvil cell below 4 GPa)."], "structure": {"cell": {"a": 11.027, "b": 3.754, "c": 7.477, "beta": 102.52}, "sites": [["Ba", "2a", 0, 0, 0], ["V", "4i", 0.2341, 0, 0.6564], ["O", "4i", 0.0984, 0, 0.7062], ["O", "4i", 0.2485, 0, 0.4015], ["O", "4i", 0.3436, 0, 0.8507]], "relaxed_in": "r²SCAN", "starting_structure": "a guess, made by putting other elements into another crystal's structure, and relaxing or resizing it with learned potentials"}, "ground_state": {"method": "r²SCAN", "program": "dft", "energy_above_hull_meV_per_atom": 72, "band_gap_eV": 3.26, "magnetic_order": "none"}, "notes_on_the_results": {"notes": ["With 2% less and more volume (steps of 0.02 in ln V), and the shape and atoms relaxed, the pressure changes by +0.18 and −0.12 GPa, which is a bulk modulus of 7.6 GPa. Each 1% of volume changes a by 1.00%, b by 0.05% and c by −0.09%, and the angles too.", "The r²SCAN gap changes by −2 meV when squeezed and by −10 meV when stretched. Those make no single slope, as the top of the valence bands moves to another k-point when squeezed. The squeezed side alone gives a dE/d ln V of 0.09 eV and the stretched side −0.52, and neither counts as a result.", "The least direct gap changes by +6 meV when squeezed and by −4 meV when stretched, so its dE/d ln V is −0.27 eV and its dE/dP is 35.9 meV per GPa.", "In this method a strain lowers the structure's energy, so it is mechanically unstable, and these results are for it with its symmetry kept.", "A slope of under 1 eV in the volume is within the method's error, so even its sign is unsure.", "The remaining notes are on the crystal's structure and ground state.", "The crystal lies 72 meV per atom above another structure of this formula, one from the Materials Project in space group C222."]}, "run_times": {"this_property": ["r²SCAN relaxation in a fixed cell, 9 runs (9 atoms, 288 k-points): from 10 s (2 steps) to 21 s (4 steps) on 16 vCPUs (AMD EPYC), summing to 2.4 min.", "r²SCAN single point with band energies, 3 runs (9 atoms, 60 k-points): from 13 s (bands at 59 k-points) to 16 s (bands at 64 k-points) on 4 vCPUs (AMD EPYC), summing to 42 s.", "Together these used 41 vCPU-minutes."]}}